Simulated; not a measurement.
{"formula": "Sr4BiO6", "space_group": "R-3c", "property": "surface energy and work function", "of": {"face": "(0 1 -1 2)", "termination": "half a plane of Bi, with O at 0.11 Å beneath it as cut"}, "method": {"name": "r²SCAN on a slab", "program": "dft", "known_error": "In our r²SCAN tests on four faces of Fe and Ni, work functions were 0.25 to 1.0 eV too low, and Fe's mean surface energy matched measurement; other magnets' are untested."}, "notes": ["The slab was started in the crystal's magnetic order, and no other was tried at the face.", "The surface stress is rough: in our test on one face of a metal, it went from 0.8 to 1.9 N/m with the mesh and the thickness.", "The cut leaves half of one plane on each side, and a face that ends in a whole plane can have very different values.", "The cut breaks 22.1 Sr–O (2.68 to 3.02 Å) and 8.3 Bi–O (2.25 Å) bonds per nm², for the two new faces together.", "The slab is bare and stoichiometric. A learned potential (PET-OMat) chose its cut and starting positions, from which r²SCAN relaxed it, with its middle held. A reconstruction may have been missed, and no other thickness was tried.", "The values leave out spin–orbit coupling.", "The remaining notes are on the crystal's structure and ground state.", "Without a U, r²SCAN can turn an insulating oxide or halide with moments into a metal.", "r²SCAN can give a metal moments that are too large, or that the real one lacks, and can choose the wrong order."], "caution": "The crystal's structure or ground state is in some doubt; see the notes after the results.", "values": {"surface_energy_J_per_m2": 0.63, "work_function_eV": 3.54, "tensile_surface_stress_averaged_over_directions_N_per_m": 1.1, "outer_atoms_move_out_from_slab_middle_A": {"Bi": 0.12}}, "structure": {"cell": {"a": 10.137, "c": 12.242}, "sites": [["Sr", "6a", 0, 0, 0.25], ["Sr", "18e", 0.3562, 0, 0.25], ["Bi", "6b", 0, 0, 0], ["O", "36f", 0.0323, 0.1936, 0.3924]], "relaxed_in": "r²SCAN", "starting_structure": "a calculated one from the Alexandria database", "slab": {"atoms": 66, "thickness_A": 15.1, "surface_cell": {"a": 7.13, "b": 10.14, "gamma": 90.0}}}, "ground_state": {"method": "r²SCAN", "program": "dft", "energy_above_hull_meV_per_atom": 93, "magnetic_order": "ferromagnetic", "kind_of_order_is_decided_in_this_method": false}, "notes_on_the_results": {"notes": ["Relaxing forms new Sr–O bonds of 2.28 Å in place of severed ones.", "The remaining notes are on the crystal's structure and ground state.", "The magnetic order is undecided, since a rougher run with opposed spins, which are slight within the atomic spheres, ended near or below parallel spins and wasn't followed up.", "The ground state's Fermi level lies about 0.9 eV above a gap of about 1.1 eV, with 2 electrons between them for every 22 atoms, and about 0.7 eV below a gap of about 1.9 eV, with 2 holes between them for every 22 atoms.", "By the formula's charges, its Bi has a partly filled s shell, so in the real crystal those ions may split into two valences, and have no moments. In our tests the lowest forms of BaBiO₃, SrBiO₃ and BiO₂ had two Bi sites and no moments."]}, "run_times": {"this_property": ["The learned potential PET-OMat, first guess at the structure, which DFT may not use (22 atoms): 11 s on 4 vCPUs (AMD EPYC).", "The learned potential PET-OMat, screening and relaxations of candidate slabs, 5 runs: from 93 s (at most 96 atoms, 1 face) to 6.6 min (at most 96 atoms, 10 faces) on 16 vCPUs (AMD EPYC), summing to 16 min.", "r²SCAN relaxation in a fixed cell, 5 runs (spin-polarised, cell with vacuum): from 5.2 min (66 atoms, 24 k-points, 6 steps) to 10 min (66 atoms, 24 k-points, 9 steps) on 16 vCPUs (AMD EPYC), summing to 44 min.", "r²SCAN single point, 7 runs: from 32 s (22 atoms, 640 k-points) to 5.3 min (66 atoms, 48 k-points, spin-polarised, cell with vacuum) on 16 vCPUs (AMD EPYC), summing to 18 min.", "Together these used 21 vCPU-hours.", "These runs were for 3 cuts of its faces together."]}}